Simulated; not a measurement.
{"formula": "ScAgAl", "space_group": "P-62m", "property": "Bader charges", "method": {"name": "r²SCAN, with Bader's analysis of the density", "program": "our DFT code", "known_error": "In our tests on over 100 crystals, our DFT code's and VASP's mean charges of an element differed by 0.01 e in the median, and by about 0.3 e at most, in perchlorates, where our DFT code's match a calculation with all the electrons."}, "notes": ["Sites are numbered by element in the order of the structure's list, and are given only where an element's atoms differ by 0.05 e or more.", "A Bader charge is not an oxidation state: in a salt it's usually smaller, and in an alloy it also counts how the atoms share the space.", "Our own script averages the atoms' charges, and gives any maximum of the density on a bond between two like atoms of a non-metal or metalloid to those atoms.", "Electrons between the atoms, as in an electride, count as an atom's unless the density has a maximum there."], "caution": "The crystal's structure or ground state is in some doubt; see the notes after the results.", "values": {"mean_charges_e": {"Sc": 1.55, "Ag": -2.03, "Al": 0.48}, "charges_of_unlike_sites_e": {"Ag1": -2.31, "Ag2": -1.89}, "mean_basin_volumes_Å3": {"Sc": 11.8, "Ag": 28.1, "Al": 16.0}}, "structure": {"cell": {"a": 7.454, "c": 3.484}, "sites": [["Sc", "3f", 0.3942, 0, 0], ["Ag", "1a", 0, 0, 0], ["Ag", "2d", "1/3", "2/3", 0.5], ["Al", "3g", 0.7307, 0, 0.5]], "relaxed_in": "r²SCAN", "starting_structure": "a calculated one from the Open Quantum Materials Database"}, "ground_state": {"method": "r²SCAN", "program": "our DFT code", "energy_above_hull_meV_per_atom": 31, "magnetic_order": "none"}, "notes_on_the_results": {"notes": ["The remaining notes are on the crystal's structure and ground state.", "Another structure of this formula, one from Alexandria in space group P-6m2, lies 8 meV per atom below the crystal."]}, "run_times": {"this_property": ["Our DFT code, r²SCAN single point with Bader charges (9 atoms, 686 k-points): 25 s on 4 vCPUs (AMD EPYC)."]}}